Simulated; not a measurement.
{"formula": "Sr6Pd3Zn", "space_group": "P2_1/m", "property": "Bader charges", "method": {"name": "r²SCAN, with Bader's analysis of the density", "program": "our DFT code", "known_error": "In our tests on over 100 crystals, our DFT code's and VASP's mean charges of an element differed by 0.01 e in the median, and by about 0.3 e at most, in perchlorates, where our DFT code's match a calculation with all the electrons."}, "notes": ["Sites are numbered by element in the order of the structure's list, and are given only where an element's atoms differ by 0.05 e or more.", "A Bader charge is not an oxidation state: in a salt it's usually smaller, and in an alloy it also counts how the atoms share the space.", "Our own script averages the atoms' charges, and gives any maximum of the density on a bond between two like atoms of a non-metal or metalloid to those atoms.", "Electrons between the atoms, as in an electride, count as an atom's unless the density has a maximum there."], "structure": {"cell": {"a": 11.066, "b": 4.379, "c": 15.32, "beta": 110.46}, "sites": [["Sr", "2e", 0.0135, 0.25, 0.1134], ["Sr", "2e", 0.2458, 0.25, 0.819], ["Sr", "2e", 0.3314, 0.25, 0.5908], ["Sr", "2e", 0.3507, 0.25, 0.3313], ["Sr", "2e", 0.6344, 0.25, 0.917], ["Sr", "2e", 0.9392, 0.25, 0.5948], ["Pd", "2e", 0.1735, 0.25, 0.9901], ["Pd", "2e", 0.5879, 0.25, 0.5239], ["Pd", "2e", 0.8272, 0.25, 0.3415], ["Zn", "2e", 0.5852, 0.25, 0.2382]], "relaxed_in": "r²SCAN", "starting_structure": "a calculated one from the Alexandria database"}, "values": {"mean_charges_e": {"Sr": 1.14, "Pd": -1.86, "Zn": -1.28}, "charges_of_unlike_sites_e": {"Sr1": 1.0, "Sr2": 1.18, "Sr3": 1.26, "Sr4": 1.06, "Sr5": 1.21, "Sr6": 1.14, "Pd1": -2.07, "Pd2": -1.58, "Pd3": -1.94}, "mean_basin_volumes_Å3": {"Sr": 27.7, "Pd": 45.7, "Zn": 44.3}}, "ground_state": {"method": "r²SCAN", "program": "our DFT code", "energy_above_hull_meV_per_atom": 68, "magnetic_order": "none"}, "run_times": {"this_property": ["Our DFT code, r²SCAN single point with Bader charges (20 atoms, 144 k-points): 53 s on 16 vCPUs (Intel Xeon)."]}}